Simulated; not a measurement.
{"material": "an amorphous solid of 82.9% SiO₂, 11.5% B₂O₃, 4.3% Na₂O, 1.3% Al₂O₃ by moles", "nominal_atomic_percent": {"Al": 0.78, "B": 7.09, "Na": 2.63, "O": 64.04, "Si": 25.46}, "how_its_cells_were_made": "The learned potential PET-MAD-S 1.6 cooled 6 melts of about 99 atoms (starting temperature 4400 to 4500 K) at 120 K/ps, with its pressure corrected to DFT's, to 45% of their starting temperature, and then to 300 K in a few ps. VASP, in r²SCAN+rVV10 without spin, then relaxed each glass's atoms and volume at 0 K. Springs kept the hot anions from pairing. So fast a quench leaves more disorder than a real glass has, and the composition may really crystallise or unmix.", "caution": "Some of these results are doubtful; see the notes after them.", "cell": "Number 5 of 6. One cell's values scatter about the glass's.", "atoms_in_the_cell": {"Al": 1, "B": 7, "Na": 2, "O": 63, "Si": 25}, "structure": {"method": "A learned potential's quench, last relaxed in r²SCAN+rVV10 by our DFT code.", "cubic_cell_side_angstrom": 11.212, "positions_angstrom": {"Al": [[3.73, 7.37, 9.0]], "B": [[7.11, 4.03, 5.48], [5.22, 3.65, 7.06], [2.22, 5.02, 9.92], [7.34, 6.23, 4.4], [6.0, 6.72, 2.45], [6.06, 0.35, 9.93], [10.72, 7.54, 8.22]], "Na": [[1.91, 2.19, 0.27], [5.87, 8.25, 11.12]], "O": [[6.36, 5.9, 3.46], [7.91, 3.19, 6.35], [0.57, 1.54, 3.67], [0.42, 0.68, 7.8], [7.82, 5.29, 5.2], [7.29, 9.68, 7.2], [5.76, 11.19, 0.01], [9.88, 4.41, 7.6], [4.99, 4.24, 8.29], [8.11, 5.01, 1.07], [9.55, 6.92, 7.87], [2.84, 8.03, 2.77], [3.09, 5.71, 3.97], [4.78, 2.35, 6.88], [10.54, 2.71, 5.71], [8.46, 1.2, 3.6], [7.78, 7.55, 4.4], [1.55, 10.07, 9.25], [6.27, 4.58, 10.46], [0.49, 7.72, 7.34], [1.84, 3.87, 10.14], [3.13, 0.07, 10.86], [8.89, 0.37, 1.2], [1.72, 3.57, 4.75], [10.2, 9.73, 0.04], [1.8, 4.23, 2.21], [1.83, 7.77, 5.14], [10.83, 7.96, 9.53], [9.34, 1.88, 7.93], [5.98, 3.48, 1.59], [0.72, 6.43, 3.13], [10.74, 5.23, 1.06], [2.6, 6.23, 9.73], [6.01, 8.09, 2.55], [4.07, 10.19, 1.79], [4.11, 1.68, 1.36], [7.23, 11.14, 9.4], [9.45, 5.27, 9.98], [2.93, 0.77, 7.95], [4.02, 3.29, 3.38], [5.0, 10.89, 6.96], [5.84, 1.27, 3.17], [6.01, 9.46, 4.91], [1.8, 9.9, 6.65], [7.44, 5.42, 8.29], [6.93, 0.63, 5.54], [1.74, 10.46, 2.99], [6.87, 3.21, 4.3], [3.78, 8.81, 10.02], [8.22, 8.75, 9.68], [5.2, 1.11, 9.2], [10.31, 10.59, 3.19], [10.34, 0.95, 10.16], [9.52, 10.49, 8.31], [5.84, 4.36, 6.11], [7.81, 9.88, 3.01], [0.31, 0.57, 1.22], [9.23, 7.31, 0.39], [3.15, 7.75, 7.43], [10.73, 4.0, 3.41], [5.34, 6.74, 9.22], [1.9, 9.23, 0.62], [5.74, 6.17, 1.22]], "Si": [[9.41, 3.07, 6.83], [2.72, 4.18, 3.61], [8.83, 11.1, 2.76], [6.53, 4.77, 0.81], [2.57, 9.78, 10.46], [9.04, 5.5, 8.42], [4.5, 1.02, 7.73], [6.0, 5.28, 9.02], [2.1, 6.99, 3.78], [9.38, 5.68, 0.32], [0.24, 2.94, 4.43], [8.02, 9.98, 8.6], [1.86, 8.27, 6.67], [10.22, 0.11, 0.31], [5.05, 2.49, 2.44], [9.62, 8.44, 10.5], [7.04, 1.63, 4.25], [2.62, 9.46, 2.07], [0.45, 0.19, 2.82], [6.92, 8.77, 3.76], [0.34, 5.0, 2.43], [6.32, 10.47, 6.14], [1.71, 10.95, 7.88], [10.22, 0.72, 8.55], [4.32, 0.2, 0.75]]}}, "density": {"method": "The volume that VASP's r²SCAN+rVV10 gave after the learned potential's quench.", "known_error": "It was 4% from the measured density (root mean square) in 45 oxide glasses and dense films.", "g_per_cm3": 2.19}, "thermal_conductivity": {"method": "Calculated by the harmonic theory of Allen and Feldman, in r²SCAN+rVV10 without spin, by our plane-wave PAW DFT code. That relaxed the cell's atoms again at its volume, to 0.003 eV/Å, and found its force constants by perturbation theory, at 500 eV and Γ. They were interpolated to 4×4×4 wavevectors, with the long-ranged forces of the Born charges. A mode's diffusivity sums its couplings to the others by the heat flux, and we gave that sum's delta function a Gaussian's standard deviation of 1.6 meV, which is four spacings of the lower half of the modes. The modes have Bose–Einstein statistics, and the structure is frozen at every temperature. Anharmonicity, the long free paths of sound waves, any electrons' heat and a film's interfaces are left out.", "known_error": "It usually reads low, and it failed its check on films. For about 55 bulk oxide glasses at room temperature, it gave a median 0.8 of the measured value, and 0.65 to 1.1 for eight in ten. About a quarter of those were measured as diffusivities, which we multiplied by our own heat capacities. For 19 oxide and nitride films the median was 0.8 too, but that range was 0.5 to 1.6, and it predicted the changes between one laboratory's films no better than assuming none. In–Zn and In–Ga–Zn oxides read 0.45 to 0.75, and no oxide of Hf or Zr could be checked. Other temperatures are nearly unchecked, and the cold values can be much lower still, as Si₃N₄'s was at 100 K.", "at_300_k_w_per_m_k": 0.851, "along_x_y_and_z_at_300_k_w_per_m_k": [0.771, 0.914, 0.869], "by_temperature_w_per_m_k": {"100 K": 0.432, "150 K": 0.593, "200 K": 0.706, "250 K": 0.789, "300 K": 0.851, "400 K": 0.939, "500 K": 0.995, "600 K": 1.03}}, "dielectric_response": {"method": "Perturbation theory in r²SCAN+rVV10 by our DFT code, on a shifted 2×2×2 mesh, with the ions' part from the harmonic modes at Γ. One soft mode can dominate that part in a cell.", "known_error": "These weren't themselves checked against measurements. In 356 oxide cells both constants were a median 2% above those of a method in VASP, whose static constant erred by about 25% against measured oxides. That one was 1.6 to 1.8 times too high for five of nine films with much La or Zr, and only 0.4 to 0.6 of the four highest measured constants, those of Nb₂O₅, SrTa₂O₆, LaLuO₃ and a bismuth borate.", "electronic_dielectric_constant": 2.15, "static_dielectric_constant": 4.3, "mean_born_charges_e": {"Al": 2.68, "B": 2.11, "Na": 1.13, "O": -1.58, "Si": 3.19}}, "notes_on_the_results": {"caution": ["In this cell, as last relaxed in r²SCAN+rVV10 by our DFT code, boron has only two neighbours within 2 Å at 1 of 7 sites. The learned potential's fast quench often leaves such atoms, which a real glass needn't have. In r²SCAN+rVV10, cells with them typically have a harmonic mode at 1,800 to 2,100 cm⁻¹, which cells without them lack."]}, "run_times": ["r²SCAN+rVV10 relaxation, perturbation theory with a field and Allen–Feldman sums in our DFT code (98 atoms): 369 s on 16 vCPUs (AMD EPYC)."]}